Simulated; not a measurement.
{"formula": "BiBrCl4", "space_group": "C2/c", "property": "refractive index and optical absorption", "method": {"name": "r²SCAN+rVV10 by independent particles, moved to HSE06's gap, without excitons, local fields, phonons or spin–orbit coupling", "program": "dft", "known_error": "In our tests on 54 crystals with direct gaps over 1.2 eV, it missed the refractive index measured below the gap by 3% on average, while Abbe numbers were about a quarter too high, and absorption near the edge was often only half the measured."}, "notes": ["Local fields would lower the index and the absorption most for light polarised perpendicular to its layers. In our tests on four layered semiconductors, that index less the one within the layers was 0.2 to 0.6 too high, so a large birefringence may be half the real one, and a small one many times too small or of the wrong sign. If p, d or f levels of Bi form a band edge, spin–orbit coupling mixes them, which can brighten a weak or forbidden transition, though not one that parity forbids, and can shrink the spread between polarisations.", "The onsets share the error of HSE06's gap. In our tests on 56 compounds of Tl, Pb or Bi, HSE06 without spin–orbit coupling missed the measured gap by 0.5 eV on average, and was usually too wide.", "Coordinates of k are in the reciprocal axes of the conventional cell.", "The remaining notes are on the crystal's structure and ground state.", "The gap of a halide in r²SCAN+rVV10 is typically 25 to 35% too narrow, by our tests.", "With spin–orbit coupling a gap in r²SCAN+rVV10 is usually too narrow, so it needn't be nearer the real one than the gap without."], "caution": "Some of these results are doubtful; see the notes after them.", "values": {"refractive_index_at_long_wavelengths": 2.05, "electronic_permittivity": 4.21, "refractive_index_at_589_nm": 2.14, "refractive_index_at_589_nm_by_polarisation": {"along b": 1.93, "at 43° from c": 1.94, "at 45° from a": 2.51}, "birefringence_at_long_wavelengths": 0.484, "birefringence_at_589_nm": 0.576, "abbe_number": 15, "onset_of_direct_absorption_at_1_per_μm_eV": 3.77, "onset_above_band_gap_eV": 0.23, "onset_of_direct_absorption_at_10_per_μm_eV": 4.25, "direct_absorption_at_589_nm_per_μm": 0, "efficiency_of_an_ideal_solar_cell_0.5_μm_thick_by_direct_absorption_percent": 0.4}, "structure": {"cell": {"a": 5.958, "b": 19.377, "c": 6.662, "beta": 92.75}, "sites": [["Bi", "4e", 0, 0.0615, 0.25], ["Br", "4e", 0, 0.6639, 0.25], ["Cl", "8f", 0.2564, 0.036, 0.5958], ["Cl", "8f", 0.1887, 0.1616, 0.0045]], "relaxed_in": "r²SCAN+rVV10", "starting_structure": "a calculated one from the Alexandria database"}, "ground_state": {"method": "r²SCAN+rVV10", "program": "dft", "energy_above_hull_meV_per_atom": 56, "magnetic_order": "none"}, "notes_on_the_results": {"notes": ["Every transition is moved up by 0.83 eV, which makes the least direct gap 3.55 eV, as in HSE06. That is also its band gap, to within 0.02 eV.", "The transition across r²SCAN+rVV10's least direct gap, at a point near k = (0.5, 0, 0), is forbidden or nearly so: its Kane energy 2|p|²/m is under 0.01 eV. The first transition at that point whose mean Kane energy is 1 eV or more lies 1.01 eV higher.", "Some polarisation reaches 1 per μm at 3.71 eV, and at 4.18 eV all of them do, a spread of 0.48 eV. The first polarisation lies at 45° from c and the last at 39° from c, 85° apart.", "Up to 11 eV, the mean ε₂, smoothed by 0.1 eV, has peaks of 10 at 4.9 eV and 6.6 at 6.1 eV.", "Spin–orbit coupling, which is left out, narrows the least direct gap by 0.67 eV, and may move the onsets by as much. A solar cell's efficiency could be far from this one.", "The remaining notes are on the crystal's structure and ground state.", "The crystal's relaxation moved far from the starting structure."]}, "run_times": {"this_property": ["HSE06 single point with band energies (12 atoms, 36 k-points, bands at 6 k-points): 37 s on 16 vCPUs (Intel Xeon).", "r²SCAN+rVV10 single point with independent-particle optics (12 atoms, 48 k-points, 24-point k-mesh for the optics, 117 bands, k·p interpolation between the k-points): 50 s on 4 vCPUs (Intel Xeon).", "r²SCAN+rVV10 single point with independent-particle optics (12 atoms, 48 k-points, 1 k-point for the optics, 28 empty bands): 30 s on 4 vCPUs (Intel Xeon).", "Together these used 15 vCPU-minutes."]}}